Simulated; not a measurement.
{"subject": "Ge with C on 0.781% of the Ge sites (3.4×10²⁰ cm⁻³)", "series": ["Dopants on 0.781% of the Ge sites of Ge (3.4×10²⁰ cm⁻³)", "C in Ge"], "host": {"name": "Ge", "space_group": "Fd-3m", "conventional_vectors_ang": {"a": [5.676, 0.0, 0.0], "b": [0.0, 5.676, 0.0], "c": [0.0, 0.0, 5.676]}, "about": "Its lattice was relaxed beforehand in our DFT code, with r²SCAN. Its conduction edge is taken at L, whose valleys hold nearly all of its electrons, though at this lattice most of these methods put the valley at Γ a little lower.", "conduction_edge_at": "L", "valence_edge_at": "Γ"}, "cell": {"about": "One neutral dopant in a periodic cell with the undoped lattice, so the dopants form an ordered array, all of them substitutional, with no pairs, clusters or compensating defects. It doesn't show whether so much can be dissolved, or how much of it would be active in a real sample. In particular, one neutral dopant can't form a negative DX centre by taking another's electron.", "formula": "Ge127C", "nearest_dopants_apart_ang": 16.1, "vectors_ang": [[0.0, 11.353, 11.353], [11.353, 0.0, 11.353], [11.353, 11.353, 0.0]]}, "structure": {"method": "r²SCAN in VASP 6.6.1 (our patched build), on a k-mesh of 3×3×3, through Γ, with our own optimiser. PBEsol first relaxed 6 starts with no symmetry in a cell of 64 atoms: the dopant on its site, with its neighbours moved out or in, with a bond broken in either of two ways, and shaken. r²SCAN then relaxed the lowest few there, each with the symmetry that it nearly had, and the best once more with no symmetry and a bond stretched. The lowest, and up to three others that might be lower at this concentration, were then relaxed in this cell. A form with less symmetry is taken only if it's lower by about 0.03 eV. In r²SCAN, a dopant whose valence differs from the replaced atom's began with a moment, and unless one is given lost it, or was lower without it. A hybrid's own relaxation, which wasn't run, might trap a carrier that this leaves free.", "site": "Ge site, beside 4 Ge", "point_group": "-43m", "keeps_the_site's_symmetry": true, "dopant's_move_ang": 0.0, "bonds_ang": ["Ge 2.121", "Ge 2.121", "Ge 2.121", "Ge 2.121"], "the_replaced_atom's_bonds_ang": ["Ge 2.458", "Ge 2.458", "Ge 2.458", "Ge 2.458"], "atoms_near_the_dopant_ang": ["C 0.000 0.000 0.000", "Ge -1.225 1.225 1.225", "Ge 1.225 -1.225 1.225", "Ge -1.225 -1.225 -1.225", "Ge 1.225 1.225 -1.225", "Ge 2.774 2.774 0.011", "Ge -2.774 -2.774 0.011", "Ge 2.774 0.011 2.774", "Ge -0.011 -2.774 2.774", "Ge -2.774 0.011 -2.774", "Ge -0.011 2.774 -2.774", "Ge 0.011 2.774 2.774", "Ge -2.774 -0.011 2.774", "Ge -2.774 2.774 -0.011", "Ge 0.011 -2.774 -2.774", "Ge 2.774 -0.011 -2.774", "Ge 2.774 -2.774 -0.011"]}, "lattice_strain": {"method": "r²SCAN in VASP 6.6.1 (our patched build): the doped cell's stress, less the undoped cell's and corrected for the plane waves' cutoff and the forces left on its atoms, over the host's stiffness. This is the strain that would free the cell, to first order, averaged over the dopant's orientations. It includes the free carriers' own effect. The bands below are at the undoped lattice, and the gap's further change is the undoped host's under this strain, in r²SCAN.", "known_error": "Against measured lattices, for 17 dopants in Si, Ge, diamond, GaAs, GaSb and two oxides, the median error in the strain over the dopants' density was 0.25 Å³, or 9%, with every sign right, which passed our check. In those oxides, Nb's in SrTiO₃ was 1% too large, and Sn's in In₂O₃ 37% too small. It has no layered host.", "mean_linear_strain_percent": -0.288, "linear_strain_over_the_dopants'_density_ang3": -8.42, "gap's_further_change_eV": 0.029}, "bands": {"method": "Each method is a self-consistent run in VASP 6.6.1 (our patched build) on the structure above, with a Gaussian smearing of 0.08 eV and no spin–orbit coupling. Our own script unfolds its orbitals by projecting them on the host's Bloch states. A doped cell's band edge is where most of the weight of the host's edge state has gone, so the dopant's own states may lie in the gap beyond it. Where the dopant splits degenerate states, an edge or valley is the mean of those that fold onto one k-point of the cell. Changes are from the same cell with no dopant, and an edge's own shift is against the mean potential at the cores of the host's atoms beyond the dopant's neighbours. A share on an atom is that of the weight within all the atoms' spheres. Carriers count as free where over half of their orbital (or 35%, if that gives a whole number of them) lies on the host's few states nearest the edge, or nearly all on its nearest dozen, and the edge itself holds some. Two filled orbitals that share one such state evenly count as one. The plane waves reach 430 eV, with the PAW files C_GW and Ge_GW.", "known_error": "It missed our check on the differences between one host's dopants. In our tests on F in ZnO and Al in Si, a cutoff of 620 eV with finer grids moved the meta-GGAs' change of gap, Fermi level and mass by at most 1%. For Al in 54 atoms of Si, a finer k-mesh moved HSE06's by 3%, 1% and under 1%. The array's shape matters. For 147 dopants in two shapes of cell, scaled to one concentration, r²SCAN's change of gap differed by a median of 0.012 eV (28% of it), and for one in ten by over 0.04 eV, or more than its own size.", "r²SCAN, a meta-GGA": {"k_mesh": "5×5×5, through Γ", "spin": "It was run without spin.", "outcome": "It gives no free carriers.", "undoped_gap_eV": 0.448, "gap_change_eV": -0.048, "conduction_edge": {"shift_eV": -0.058, "weight_kept_percent": 92, "on_the_dopant_percent": 0.9, "split_between": [{"shift_eV": -0.447, "weight_percent": 8}, {"shift_eV": -0.021, "weight_percent": 84}]}, "valence_edge": {"shift_eV": -0.01, "weight_kept_percent": 98, "on_the_dopant_percent": 0.6}, "gap_between_the_cell's_filled_and_empty_bands_at_the_k_points_run_eV": 0.012, "next_valleys": [{"band": "conduction", "at": "Γ", "from_the_edge_when_undoped_eV": -0.061, "change_eV": -0.082}, {"band": "conduction", "at": "0.81 of the way from Γ to X", "from_the_edge_when_undoped_eV": 0.346, "change_eV": 0.024}], "conduction_band_at_the_level_that_one_electron_for_each_dopant_would_reach": {"slope_over_the_undoped_band's": 0.91, "at_each_pair_of_k_points": [0.91, 0.91], "with_only_the_seven_nearest_put_down_to_the_array": 0.9, "with_the_array's_own_slowing": 0.73, "weight_kept_percent": 50, "on_the_dopant_percent": 5.2, "mostly_in_its_shell": "s", "on_the_replaced_atom_when_undoped_percent": 0.8}, "notes": ["The cell's own gap is narrower than that between these edges, since other states lie between them.", "In this method the undoped conduction band has another state 0.06 eV further into the gap than the edge that is followed, and so a narrower gap than is given."]}, "TASK, a meta-GGA made for band gaps": {"k_mesh": "5×5×5, through Γ", "spin": "It was run without spin.", "outcome": "It gives no free carriers.", "undoped_gap_eV": 0.786, "gap_change_eV": -0.06, "conduction_edge": {"shift_eV": -0.07, "weight_kept_percent": 90, "on_the_dopant_percent": 1.0, "split_between": [{"shift_eV": -0.522, "weight_percent": 7}, {"shift_eV": -0.03, "weight_percent": 83}]}, "valence_edge": {"shift_eV": -0.01, "weight_kept_percent": 98, "on_the_dopant_percent": 0.6}, "gap_between_the_cell's_filled_and_empty_bands_at_the_k_points_run_eV": 0.273, "next_valleys": [{"band": "conduction", "at": "Γ", "from_the_edge_when_undoped_eV": -0.077, "change_eV": -0.084}, {"band": "conduction", "at": "0.81 of the way from Γ to X", "from_the_edge_when_undoped_eV": 0.439, "change_eV": -0.009}], "notes": ["The cell's own gap is narrower than that between these edges, since other states lie between them.", "In this method the undoped conduction band has another state 0.08 eV further into the gap than the edge that is followed, and so a narrower gap than is given."]}, "LAK, a meta-GGA made for gaps and bonding": {"k_mesh": "5×5×5, through Γ", "spin": "It was run without spin.", "outcome": "It gives no free carriers.", "undoped_gap_eV": 0.754, "gap_change_eV": -0.049, "conduction_edge": {"shift_eV": -0.057, "weight_kept_percent": 92, "on_the_dopant_percent": 1.0, "split_between": [{"shift_eV": -0.449, "weight_percent": 9}, {"shift_eV": -0.023, "weight_percent": 72}, {"shift_eV": 0.037, "weight_percent": 12}]}, "valence_edge": {"shift_eV": -0.009, "weight_kept_percent": 98, "on_the_dopant_percent": 0.5}, "gap_between_the_cell's_filled_and_empty_bands_at_the_k_points_run_eV": 0.313, "next_valleys": [{"band": "conduction", "at": "Γ", "from_the_edge_when_undoped_eV": 0.032, "change_eV": -0.109}, {"band": "conduction", "at": "0.81 of the way from Γ to X", "from_the_edge_when_undoped_eV": 0.301, "change_eV": 0.019}], "notes": ["The cell's own gap is narrower than that between these edges, since other states lie between them."]}, "no_result": {"HSE06": "It wasn't run in this cell."}, "agreement": "The methods agree on the number of free carriers. At the undoped lattice the gap narrows in r²SCAN, TASK and LAK."}, "run_times": ["PBEsol relaxation of a doped cell in VASP, 6 runs (64 atoms): 217 to 432 s each on 8 vCPUs (AMD EPYC).", "r²SCAN relaxation of a doped cell in VASP (64 atoms): 347 s on 16 vCPUs (AMD EPYC).", "r²SCAN relaxation of a doped cell in VASP, 2 runs (64 to 128 atoms): 1,123 to 1,773 s each on 32 vCPUs (AMD EPYC).", "r²SCAN stress of the doped cell in VASP (128 atoms): 3,333 s on 32 vCPUs (Intel Xeon).", "r²SCAN stress of the undoped cell in VASP (128 atoms): 2,757 s on 32 vCPUs (Intel Xeon).", "r²SCAN bands of the doped cell in VASP (128 atoms): 5,214 s on 32 vCPUs (Intel Xeon).", "r²SCAN bands of the undoped cell in VASP (128 atoms): 2,517 s on 32 vCPUs (AMD EPYC).", "TASK bands of the doped cell in VASP (128 atoms): 2,864 s on 32 vCPUs (Intel Xeon).", "TASK bands of the undoped cell in VASP (128 atoms): 2,173 s on 32 vCPUs (AMD EPYC).", "LAK bands of the doped cell in VASP (128 atoms): 1,998 s on 32 vCPUs (AMD EPYC).", "LAK bands of the undoped cell in VASP (128 atoms): 2,491 s on 32 vCPUs (AMD EPYC)."]}